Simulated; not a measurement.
{"formula": "Ag2PbGeS4", "space_group": "Ama2", "property": "Seebeck coefficient against doping and temperature", "of": {"carriers": "electrons"}, "method": {"name": "Boltzmann equation at a constant relaxation time, on r²SCAN's bands with spin–orbit coupling", "program": "The DFT code and BoltzTraP2 26.3.1", "known_error": "In our only tests with gaps over 1 eV in r²SCAN, on three oxides and TiCoSb, whose gaps reach 2.2 eV, it fell short of all 14 measured coefficients, typically by a third. Our checks add no k-points between the lines that a note describes, so a value can occasionally be off by several times what they show, above all where many bands cross near an edge, as in a supercell."}, "notes": ["Each mass is that of one parabolic band with as many electrons and the same conductivity or Seebeck coefficient.", "The values without an axis are for grains of all orientations side by side.", "While one sign of carrier conducts, the coefficient depends on how the relaxation time changes with energy, and not on its length. The second set of values has scattering in proportion to the density of states, which in doped crystals missed measurements by more, nearly always falling short, and sometimes had the wrong sign.", "The highest power factor is sought among the dopings of 10¹⁷ to 10²¹ per cm³ that give the coefficient the carriers' own sign, and leave the Fermi level within 0.5 eV of the gap.", "Doping only moves the Fermi level in the static crystal's bands, which is crude at 10²¹ per cm³. Phonon drag and polarons are left out, and whether the crystal can be so doped or so heated isn't calculated.", "The remaining notes are on the crystal's structure and ground state.", "r²SCAN puts Cu's and Ag's filled d levels too high, so such a compound's gap is typically 0.6 to 1.1 eV too narrow, and can close.", "With spin–orbit coupling a gap in r²SCAN is usually too narrow, so it needn't be nearer the real one than the gap without."], "caution": "Some of these results are doubtful; see the notes after them.", "values": {"net_doping_per_cm3": [1e+18, 1e+19, 1e+20, 1e+21], "seebeck_coefficient_microvolt_per_K": {"300 K": [-555, -360, -186, -56], "600 K": [-661, -463, -270, -98], "900 K": [-697, -509, -313, -124]}, "seebeck_coefficient_with_scattering_by_density_of_states_microvolt_per_K": {"300 K": [-471, -276, -110, -37], "600 K": [-595, -398, -213, -80], "900 K": [-652, -464, -271, -107]}, "seebeck_coefficient_by_axis_microvolt_per_K": {"a": {"300 K": [-543, -348, -175, -73], "600 K": [-666, -468, -278, -117], "900 K": [-718, -522, -327, -140]}, "b": {"300 K": [-569, -374, -201, -44], "600 K": [-661, -463, -268, -80], "900 K": [-686, -499, -301, -106]}, "c": {"300 K": [-553, -357, -180, -49], "600 K": [-652, -454, -261, -93], "900 K": [-677, -502, -306, -123]}}, "conductivity_over_relaxation_time_1e18_per_ohm_m_s": {"300 K": [0.028, 0.28, 2.5, 20], "600 K": [0.023, 0.23, 2.2, 19], "900 K": [0.021, 0.21, 2.0, 18]}, "conductivity_over_relaxation_time_by_axis_1e18_per_ohm_m_s": {"a": {"300 K": [0.034, 0.34, 2.9, 23], "600 K": [0.027, 0.27, 2.6, 25], "900 K": [0.025, 0.25, 2.5, 24]}, "b": {"300 K": [0.032, 0.32, 3.1, 25], "600 K": [0.028, 0.28, 2.8, 23], "900 K": [0.025, 0.25, 2.4, 21]}, "c": {"300 K": [0.018, 0.18, 1.6, 11], "600 K": [0.014, 0.14, 1.3, 11], "900 K": [0.012, 0.12, 1.2, 10]}}, "undoped_seebeck_coefficient_microvolt_per_K": {"600 K": 2, "900 K": -41}, "undoped_seebeck_coefficient_with_scattering_by_density_of_states_microvolt_per_K": {"600 K": 27, "900 K": -36}, "undoped_seebeck_coefficient_by_axis_microvolt_per_K": {"a": {"600 K": -832, "900 K": -689}, "b": {"600 K": 12, "900 K": 24}, "c": {"600 K": 552, "900 K": 354}}, "undoped_conductivity_over_relaxation_time_1e18_per_ohm_m_s": {"600 K": 2.5e-05, "900 K": 0.003}, "undoped_conductivity_over_relaxation_time_by_axis_1e18_per_ohm_m_s": {"a": {"600 K": 1.8e-05, "900 K": 0.0022}, "b": {"600 K": 3.1e-05, "900 K": 0.0038}, "c": {"600 K": 2.7e-05, "900 K": 0.003}}, "undoped_carriers_of_each_sign_per_cm3": {"600 K": 550000000000000.0, "900 K": 7.6e+16}, "fermi_level_above_the_conduction_band_bottom_eV": {"300 K": [-0.1, -0.04, 0.03, 0.18], "600 K": [-0.27, -0.15, -0.02, 0.17], "900 K": [-0.45, -0.27, -0.09, 0.15]}, "conductivity_mass_in_electron_masses": {"300 K": [1.0, 1.0, 1.1, 1.4], "600 K": [1.2, 1.2, 1.3, 1.5], "900 K": [1.4, 1.4, 1.4, 1.5]}, "seebeck_mass_in_electron_masses": {"300 K": [1.6, 1.6, 1.8, 1.9], "600 K": [1.8, 1.8, 1.9, 1.8], "900 K": [1.7, 1.7, 1.7, 1.6]}, "highest_power_factor_over_relaxation_time_1e10_W_per_m_K2_s": {"300 K": 9.8, "600 K": 22, "900 K": 31}, "doping_at_that_power_factor_per_cm3": {"300 K": 2e+20, "600 K": 4e+20, "900 K": 6e+20}, "seebeck_coefficient_at_that_power_factor_microvolt_per_K": {"300 K": -136, "600 K": -157, "900 K": -170}, "gap_of_these_bands_eV": 1.3}, "structure": {"cell": {"a": 10.184, "b": 10.399, "c": 6.887}, "sites": [["Ag", "8c", 0.099, 0.117, 0], ["Pb", "4a", 0, 0, 0.484], ["Ge", "4b", 0.25, 0.2986, 0.4461], ["S", "4b", 0.25, 0.1172, 0.6148], ["S", "4b", 0.25, 0.4599, 0.6574], ["S", "8c", 0.0692, 0.3025, 0.2628]], "relaxed_in": "r²SCAN", "starting_structure": "a calculated one from the Materials Project"}, "ground_state": {"method": "r²SCAN", "program": "dft", "energy_above_hull_meV_per_atom": 0, "magnetic_order": "none"}, "notes_on_the_results": {"notes": ["The undoped crystal's own electrons and holes change the coefficient by 10 μV/K or more up to 10¹⁸ per cm³ at 900 K, and the second set's often at heavier doping and lower temperature too. Those values hang on the gap, and on giving electrons and holes the same relaxation time. r²SCAN usually makes a gap too narrow.", "The bands have a gap of 1.30 eV, against a gap of 1.72 eV without spin–orbit coupling.", "Within 0.3 eV of their bottom, the conduction bands have minima at a point near k = (0, 0.86, 0.31) (4 valleys, in one spin–orbit branch) and at a point near k = (0.39, 1, 0) (2 valleys, in one spin–orbit branch, 0.06 eV higher). Here k is in the reciprocal axes of the conventional cell. Valleys with a barrier of under 15 meV between them count as one. Where the coupling parts the spins, a valley that is named for a point may lie beside it. Where two bands cross, the interpolation can make the crossing look like a valley.", "The sums count the calculated bands' states within 1.2 eV of the band edges, with BoltzTraP2's limit on the Fermi function's argument (fd._FD_XMAX) set to 60. For the second set, our script finds the mean squared velocity at each energy in bins of 0.005 meV, on up to eight randomly shifted k-meshes.", "BoltzTraP2 interpolated the bands from 796 k-points that symmetry leaves distinct, and misses further points near the edges by about 1 meV. The crystal's lattice planes lie up to 10.2 Å apart, so each k-point near a band edge was put on a line of 12 across the zone, at right angles to those planes. As a check, the sums were repeated with lines of half as many, and with a Fourier series that is smoother from one line to the next, each time with other random shifts. That changes the given tables of Seebeck coefficients and conductivities by 1% or less, with a coefficient's size taken as at least 86 μV/K and at most 500.", "The undoped values hang on the gap, and the coefficient above all on the assumption that electrons and holes have the same relaxation time. At 600 and 900 K they hold only for a perfect crystal, since a real one's defects can outnumber so few carriers. At 300 K so few carriers cross the gap that they aren't given."]}, "run_times": {"this_property": ["r²SCAN+SOC single point with band energies, 4 runs (16 atoms, 32 k-points): from 15 s (bands at 10 k-points) to 2.5 min (bands at 183 k-points) on 16 vCPUs, summing to 5.7 min.", "r²SCAN+SOC single point with band energies, 3 runs (16 atoms, 32 k-points): from 3.3 min (bands at 164 k-points) to 7.9 min (bands at 163 k-points) on 16 vCPUs (Intel Xeon), summing to 16 min.", "BoltzTraP2, band interpolation and Boltzmann transport, 3 runs (16 atoms, 20 bands): from 21 s to 33 s (both of those: 796 irreducible k-points) on 4 vCPUs (AMD EPYC), summing to 80 s.", "BoltzTraP2, band interpolation and search for valleys (16 atoms, 20 bands, 312 irreducible k-points): 10 s on 4 vCPUs (AMD EPYC).", "Together these used 5.8 vCPU-hours."]}}